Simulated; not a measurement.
{"material": "amorphous SiO₂/largely crystalline HfO₂ with an oxide layer of 75% Mo and 25% P", "family": "dipole layers between amorphous silica and largely crystalline hafnia", "design": {"dopant": "Mo", "codopant": "P", "share": 25}, "added_cations_1e14_per_cm2": {"Mo": 5.44, "P": 1.81}, "method": "Learned potentials made this structure. NEP89 quenched the two films, and PET-MAD relaxed them, and then, with every mass set to 25 u, melted the middle of the stack at 5000 K, held it at 3200 K for 4.5 ps, cooled it to 1400 K in 9 ps and then to 100 K, and relaxed it. r²SCAN at 500 eV (PAW, Γ point, dipole correction) then relaxed it for up to 12 steps, towards 0.12 eV/Å. Atoms tagged 0 stayed where the potentials put them, and those tagged 2 moved as one body. The undoped stacks' and crystalline oxides' values were calculated beforehand in the DFT code, with the same PAW files. A threshold shift is the vacuum step of a blank, which is the same stack with a layer of HfO₂, less this stack's. In trials with P alone, no chain of bonds joined the silica to the hafnia in 3 of 16 cells. The shift of such a cell is that of two separate faces with the oxide between them, and not of a bonded gate stack.", "check_against_measurements": "This method missed its check: for six elements, differences between mean shifts were 0.32 V off, where 0.25 was allowed and predicting no change gives 0.44. That supports a large change's direction, and not its size. The other quantities are unchecked. No measured shift was compared for Mo. No measured shift was compared for P.", "limits": "There is no silicon channel, gate metal or fixed charge, and the layer was put at the interface by hand. The potentials have no explicit long-range electrostatics. PET-MAD's energies favour large dipoles more than r²SCAN's do, so it probably exaggerates differences between layers. The slab's free faces can set its gap. The melt's height is fixed by an assumed volume for each oxide, which the added thickness mostly repeats.", "note": "This is one small glass. Its step scatters from glass to glass by 0.6 to 1.2 V, depending on the layer, so only the mean of many is a prediction. A state's shares are as the DFT code divides it among the atoms, and another division would give other shares.", "zero_of_the_shifts": "The blank only adds HfO₂ to HfO₂, which should shift nothing, yet its vacuum step lies 0.26 ± 0.05 V from that of the stack with no layer, for an unknown cause. So the zero of these shifts is unsure by about that much, and those from the blank were mostly more negative than the measured ones. This layer's mean shift is negative from the blank and positive from the stack with no layer, so the calculation doesn't show which way it moves a threshold.", "r2SCAN": {"vacuum_step_hafnia_less_silica_eV": 1.077, "slab_gap_eV": 0.82, "highest_filled_state_shares": {"Si": 0.0, "O": 0.96, "Hf": 0.04, "Mo": 0.0, "P": 0.0}, "lowest_empty_state_shares": {"Si": 0.03, "O": 0.39, "Hf": 0.01, "Mo": 0.58, "P": 0.0}, "threshold_shift_V": -3.098, "largest_force_left_eV_per_angstrom": 0.08, "dopants": {"Mo": {"effective_coordination_number": 3.98, "oxygen_bond_angstrom": 1.787, "share_of_its_oxygens_on_Si": 0.12, "share_of_its_oxygens_on_Hf": 0.65}, "P": {"effective_coordination_number": 3.87, "oxygen_bond_angstrom": 1.54, "share_of_its_oxygens_on_Si": 0.38, "share_of_its_oxygens_on_Hf": 0.12}}, "Si_O_Si_bridges": 45, "oxygens_on_one_Si": 6, "O_O_bonds": 0}, "structure_from_the_learned_potentials": {"cell_angstrom": [10.5, 10.5, 31.0], "elements": "Si O O Si O O Si O O O O O O O O O O O Si Si O Si O O O O Si Si O O Si O O Si Si O Si O Si Si O O O O Si Si O O O O O O O Si Si O O O Si Si Si O O Si O O O Si O O O Si O Hf Hf O Hf O O O Hf O O Hf O O O O O O Hf Hf Hf O O O O Hf O Hf Hf O O Hf Hf O O Hf O Hf Hf O Hf O Hf O Hf O O O O O Hf O O Hf O O O Hf O O O O O O O O O O O Hf O Hf O O Mo O O O Mo O O Mo Mo O O O O O O O P Mo O Mo O O O O O P O O O", "tags": "1101100101110010011011110110010001000101000001111001001000110110100010101112221221122122211212112222111212211222211211112211221211212112212211121111111111111111111111111111111", "positions_angstrom": [[4.618, 9.62, 11.772], [3.654, 6.833, 9.887], [6.627, 9.704, 5.64], [10.334, 10.184, 12.201], [6.258, 3.396, 12.718], [6.718, 4.893, 7.834], [4.509, 2.993, 8.547], [5.88, 2.919, 9.39], [7.6, 8.615, 7.932], [0.087, 3.447, 13.771], [5.023, 5.502, 11.57], [7.304, 9.438, 10.501], [5.556, 5.339, 5.496], [1.045, 4.351, 6.157], [4.282, 9.994, 10.212], [8.348, 3.036, 8.497], [1.243, 9.675, 5.771], [7.464, 4.513, 10.554], [0.399, 6.12, 10.808], [0.204, 8.68, 6.547], [4.75, 8.018, 11.865], [7.439, 9.348, 12.135], [2.047, 0.205, 14.789], [1.001, 7.508, 10.247], [4.457, 6.346, 7.616], [8.784, 10.09, 12.614], [5.003, 6.91, 10.744], [7.862, 9.688, 6.716], [9.864, 2.401, 6.46], [10.024, 5.128, 9.789], [4.021, 10.445, 8.656], [7.293, 3.114, 6.049], [2.915, 6.08, 5.523], [0.675, 3.943, 9.881], [3.371, 5.82, 8.679], [4.822, 3.277, 6.967], [7.117, 3.914, 9.077], [10.461, 9.891, 10.61], [1.555, 5.878, 6.413], [7.662, 4.047, 12.105], [3.652, 4.265, 9.096], [3.831, 10.454, 5.536], [1.917, 5.953, 7.994], [3.85, 1.557, 8.746], [6.113, 4.17, 6.495], [10.234, 2.592, 12.444], [6.341, 7.136, 9.853], [10.125, 6.482, 12.184], [6.01, 10.094, 12.499], [1.891, 1.73, 6.389], [5.171, 9.845, 7.675], [0.396, 2.841, 11.002], [8.015, 0.734, 7.205], [0.844, 2.901, 6.893], [8.829, 6.724, 13.16], [9.223, 9.119, 6.039], [2.683, 10.059, 7.821], [0.941, 3.118, 8.507], [10.444, 8.569, 9.666], [7.52, 8.205, 9.479], [2.395, 0.167, 6.334], [1.651, 5.024, 10.744], [9.043, 7.73, 9.793], [8.362, 2.306, 7.026], [0.263, 1.114, 12.74], [4.749, 7.971, 5.617], [0.517, 7.113, 6.155], [4.431, 6.442, 6.002], [8.06, 5.282, 13.07], [0.293, 8.938, 8.154], [8.648, 2.787, 12.212], [5.069, 9.499, 6.076], [4.952, 8.04, 19.433], [3.384, 3.962, 20.038], [0.829, 9.158, 21.287], [3.676, 9.056, 23.684], [4.793, 7.308, 23.973], [6.158, 0.305, 25.445], [2.354, 0.082, 21.354], [3.674, 5.562, 23.685], [4.791, 0.307, 23.97], [3.468, 3.086, 12.26], [2.299, 5.829, 20.337], [7.456, 9.05, 25.074], [3.676, 2.059, 23.683], [0.016, 7.314, 21.702], [8.926, 5.554, 23.685], [6.202, 2.051, 23.487], [8.6, 0.301, 25.496], [7.933, 2.348, 15.586], [3.4, 6.845, 18.95], [2.208, 9.055, 25.078], [0.706, 5.398, 21.385], [3.352, 3.809, 25.497], [10.267, 9.221, 19.414], [10.292, 1.948, 19.745], [8.6, 3.799, 25.494], [4.79, 3.81, 23.971], [8.605, 7.303, 25.502], [7.453, 2.05, 25.071], [6.232, 6.592, 20.649], [3.856, 9.826, 16.796], [0.129, 2.123, 16.755], [2.205, 2.057, 25.073], [10.347, 0.605, 18.352], [0.909, 3.807, 25.447], [8.927, 9.05, 23.684], [3.771, 1.17, 18.081], [0.972, 9.228, 12.944], [10.044, 7.302, 23.976], [10.04, 3.802, 23.971], [0.956, 9.046, 23.494], [7.456, 5.552, 25.074], [7.962, 3.217, 18.338], [9.14, 7.365, 19.171], [3.357, 7.309, 25.504], [1.212, 1.811, 21.301], [7.292, 4.899, 20.903], [2.013, 3.685, 21.518], [2.534, 2.095, 19.527], [6.204, 9.049, 23.49], [6.164, 7.303, 25.447], [3.623, 4.332, 16.436], [5.783, 4.17, 16.769], [6.159, 3.806, 25.445], [2.205, 5.558, 25.077], [10.331, 0.31, 21.846], [0.952, 2.051, 23.489], [9.824, 5.491, 19.754], [8.627, 3.749, 20.224], [6.203, 5.552, 23.489], [7.263, 2.013, 20.714], [0.953, 5.551, 23.491], [9.986, 3.738, 21.773], [5.062, 0.376, 21.905], [3.351, 0.308, 25.495], [8.925, 2.05, 23.681], [4.891, 7.534, 21.862], [0.914, 7.302, 25.452], [0.91, 0.307, 25.446], [2.903, 4.801, 18.19], [4.156, 9.227, 20.909], [4.792, 5.486, 19.735], [10.041, 0.301, 23.972], [7.792, 7.836, 20.434], [2.475, 8.366, 20.181], [5.534, 1.809, 20.807], [9.486, 7.178, 14.6], [7.26, 6.318, 18.477], [1.681, 4.435, 15.75], [4.617, 4.19, 12.777], [3.462, 2.453, 16.632], [9.504, 4.633, 16.22], [0.146, 3.543, 15.662], [2.24, 9.242, 16.434], [6.96, 6.429, 15.594], [1.746, 0.098, 17.69], [5.796, 1.299, 17.184], [4.194, 4.751, 14.382], [4.54, 6.485, 17.03], [3.32, 10.067, 12.677], [8.332, 9.274, 15.434], [2.263, 9.635, 13.745], [7.436, 1.927, 17.16], [4.846, 0.269, 19.619], [6.256, 5.89, 17.023], [0.312, 8.945, 15.925], [4.736, 3.242, 21.608], [8.478, 0.534, 17.739], [2.223, 7.765, 17.384], [7.719, 7.802, 12.605], [9.373, 8.3, 15.774], [2.709, 8.42, 14.587], [9.234, 7.562, 17.138], [4.958, 2.658, 19.228]]}, "structure_after_r2SCAN": {"cell_angstrom": [10.5, 10.5, 31.0], "elements": "Si O O Si O O Si O O O O O O O O O O O Si Si O Si O O O O Si Si O O Si O O Si Si O Si O Si Si O O O O Si Si O O O O O O O Si Si O O O Si Si Si O O Si O O O Si O O O Si O Hf Hf O Hf O O O Hf O O Hf O O O O O O Hf Hf Hf O O O O Hf O Hf Hf O O Hf Hf O O Hf O Hf Hf O Hf O Hf O Hf O O O O O Hf O O Hf O O O Hf O O O O O O O O O O O Hf O Hf O O Mo O O O Mo O O Mo Mo O O O O O O O P Mo O Mo O O O O O P O O O", "tags": "1101100101110010011011110110010001000101000001111001001000110110100010101112221221122122211212112222111212211222211211112211221211212112212211121111111111111111111111111111111", "positions_angstrom": [[4.577, 9.53, 11.746], [3.615, 6.85, 9.872], [6.627, 9.704, 5.64], [10.216, 10.126, 12.142], [6.199, 3.311, 12.637], [6.718, 4.893, 7.834], [4.509, 2.993, 8.547], [5.882, 2.914, 9.376], [7.6, 8.615, 7.932], [-0.063, 3.437, 13.595], [4.986, 5.396, 11.418], [7.248, 9.356, 10.518], [5.556, 5.339, 5.496], [1.045, 4.351, 6.157], [4.281, 9.942, 10.186], [8.348, 3.036, 8.497], [1.243, 9.675, 5.771], [7.446, 4.525, 10.538], [0.368, 6.089, 10.792], [0.204, 8.68, 6.547], [4.772, 7.933, 11.843], [7.36, 9.248, 12.162], [1.957, -0.001, 14.662], [0.962, 7.484, 10.235], [4.457, 6.346, 7.616], [8.695, 10.01, 12.616], [4.99, 6.852, 10.7], [7.862, 9.688, 6.716], [9.864, 2.401, 6.46], [10.023, 5.105, 9.741], [4.021, 10.445, 8.656], [7.293, 3.114, 6.049], [2.915, 6.08, 5.523], [0.656, 3.916, 9.88], [3.371, 5.82, 8.679], [4.822, 3.277, 6.967], [7.117, 3.914, 9.077], [10.316, 9.868, 10.543], [1.555, 5.878, 6.413], [7.612, 3.961, 12.067], [3.652, 4.265, 9.096], [3.831, 10.454, 5.536], [1.917, 5.953, 7.994], [3.85, 1.557, 8.746], [6.113, 4.17, 6.495], [10.132, 2.509, 12.337], [6.308, 7.079, 9.78], [10.059, 6.416, 12.135], [5.938, 10.016, 12.51], [1.891, 1.73, 6.389], [5.171, 9.845, 7.675], [0.36, 2.767, 10.931], [8.015, 0.734, 7.205], [0.844, 2.901, 6.893], [8.772, 6.62, 13.136], [9.223, 9.119, 6.039], [2.683, 10.059, 7.821], [0.941, 3.118, 8.507], [10.392, 8.528, 9.645], [7.49, 8.16, 9.469], [2.395, 0.167, 6.334], [1.621, 4.987, 10.759], [9.01, 7.66, 9.742], [8.362, 2.306, 7.026], [0.175, 1.044, 12.673], [4.749, 7.971, 5.617], [0.517, 7.113, 6.155], [4.431, 6.442, 6.002], [8.041, 5.16, 13.043], [0.293, 8.938, 8.154], [8.555, 2.665, 12.024], [5.069, 9.499, 6.076], [4.85, 7.727, 19.026], [3.267, 3.66, 19.707], [0.721, 8.868, 20.887], [3.458, 8.72, 23.232], [4.576, 6.971, 23.521], [5.941, -0.032, 24.993], [2.205, -0.2, 20.906], [3.457, 5.225, 23.232], [4.574, -0.03, 23.518], [3.554, 2.78, 11.728], [2.18, 5.523, 19.984], [7.239, 8.714, 24.622], [3.458, 1.722, 23.23], [-0.196, 6.988, 21.086], [8.709, 5.217, 23.233], [5.985, 1.714, 23.035], [8.383, -0.036, 25.043], [7.906, 2.122, 15.173], [3.279, 6.534, 18.594], [1.991, 8.718, 24.625], [0.556, 5.033, 20.949], [3.134, 3.472, 25.045], [10.137, 8.94, 19.063], [10.163, 1.575, 19.273], [8.383, 3.463, 25.042], [4.573, 3.473, 23.518], [8.388, 6.966, 25.049], [7.236, 1.714, 24.619], [6.09, 6.192, 20.347], [3.783, 9.478, 16.577], [-0.0, 1.885, 16.425], [1.988, 1.721, 24.62], [10.18, 0.195, 17.915], [0.692, 3.471, 24.994], [8.71, 8.714, 23.232], [3.693, 0.944, 17.75], [0.845, 9.119, 12.788], [9.827, 6.966, 23.524], [9.823, 3.466, 23.519], [0.739, 8.709, 23.041], [7.238, 5.215, 24.622], [7.738, 2.925, 17.925], [9.065, 7.048, 19.034], [3.14, 6.973, 25.051], [1.036, 1.503, 20.874], [7.172, 4.507, 20.538], [1.852, 3.369, 21.134], [2.438, 1.839, 19.153], [5.987, 8.712, 23.037], [5.946, 6.966, 24.995], [3.499, 4.061, 16.111], [5.651, 3.935, 16.308], [5.942, 3.469, 24.993], [1.988, 5.221, 24.624], [10.173, -0.013, 21.405], [0.735, 1.714, 23.037], [9.688, 5.076, 19.337], [8.486, 3.379, 19.802], [5.986, 5.216, 23.036], [7.157, 1.65, 20.338], [0.736, 5.215, 23.039], [9.842, 3.351, 21.337], [4.91, 0.044, 21.477], [3.134, -0.028, 25.043], [8.708, 1.713, 23.229], [4.673, 7.166, 21.431], [0.697, 6.965, 25.0], [0.692, -0.03, 24.994], [2.794, 4.494, 17.852], [4.059, 8.902, 20.47], [4.678, 5.169, 19.353], [9.824, -0.035, 23.519], [7.614, 7.481, 20.162], [2.366, 8.065, 19.776], [5.428, 1.503, 20.465], [9.494, 7.085, 14.52], [7.111, 5.961, 18.163], [1.498, 4.266, 15.586], [4.51, 3.959, 12.45], [3.328, 2.189, 16.259], [9.321, 4.446, 16.142], [-0.037, 3.396, 15.5], [2.151, 8.991, 16.257], [6.874, 6.274, 15.319], [1.699, -0.136, 17.454], [5.659, 1.048, 16.678], [3.818, 4.429, 13.969], [4.394, 6.22, 16.67], [3.212, 9.896, 12.565], [8.062, 9.001, 15.253], [2.134, 9.45, 13.604], [7.302, 1.657, 16.715], [4.778, -0.021, 19.208], [6.126, 5.644, 16.693], [0.019, 9.025, 15.938], [4.603, 2.966, 21.233], [8.293, 0.268, 17.341], [2.013, 7.449, 17.069], [7.658, 7.684, 12.55], [9.19, 8.174, 15.699], [2.488, 8.173, 14.377], [9.06, 7.364, 16.998], [4.874, 2.372, 18.863]]}, "run_times": ["melt and quench of 2 cells with the learned potential PET-MAD, 64 runs (175 atoms): 2,249 to 5,786 s each on 4 vCPUs (AMD EPYC, Intel Xeon).", "r²SCAN relaxation, 127 runs (175 atoms): 171 to 1,363 s each on 16 vCPUs (AMD EPYC, Intel Xeon).", "HSE06 single point, 3 runs (175 atoms): 626 to 751 s each on 16 vCPUs (AMD EPYC).", "r²SCAN relaxation (175 atoms): 1,046 s on 16 vCPUs (Intel Xeon)."]}